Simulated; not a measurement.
{"formula": "Ti6Sb2P", "space_group": "P-62m", "property": "optical response and colour of a metal", "method": {"name": "r²SCAN", "program": "dft", "known_error": "In our tests on 21 metals, its reflectance near 633 nm missed the measured one by 4 percentage points in the median, but by 19 to 28 in copper, TiN and AuAl₂, and in an earlier test by 38 in VN."}, "notes": ["The spectrum is that of independent particles, without local fields or spin–orbit coupling. The free electrons' damping isn't calculated, but taken as 0.1 eV. The transitions between bands are smeared by 0.1 eV, and their lifetimes, which would smooth peaks and dips, are left out.", "A reflectance is a flat surface's at normal incidence, and the colour is that of its mirror reflection in daylight. They and ε are means over polarisations. The film is free-standing and has that mean ε, and the sunlight is AM1.5G. The sphere is far smaller than the wavelength, and a value for a range is a mean over photon energy. The dip is the lowest clear local minimum from 390 to 750 nm, and its place is only rough.", "The lowest plasmon is taken as the first energy at which ε₁ rises through zero with an ε₂ under 2, or under 5 if that zero is sharp. The strongest peak of energy loss can lie far higher. Over 8 eV ε₁ often grazes zero, so the plasmon can be many eV wide, and another zero could have counted. Its energy hasn't been tested against measurement."], "values": {"unscreened_plasma_energy_of_free_electrons_eV": 1.94, "least_unscreened_plasma_energy_over_polarisations_eV": 1.77, "polarisation_of_plasmon_and_onset": "along c", "lowest_plasmon_eV": 18.44, "interband_onset_eV": null, "reflectance_percent": {"450 nm": 45, "550 nm": 48, "633 nm": 59, "650 nm": 61}, "permittivity_at_633_nm": {"ε1": -5.6, "ε2": 18}, "dip_in_reflectance": {"wavelength_nm": 410, "reflectance_percent": 44}, "interband_ε2": {"0.5 eV": 56, "0.75 eV": 37, "1 eV": 35, "1.25 eV": 38, "1.5 eV": 39, "2 eV": 17, "3 eV": 13, "5 eV": 11}, "plasmonic_quality_−ε1/ε2_at_633_nm": 0.32, "colour_CIELAB": {"L*": 76, "a*": 6, "b*": 5, "C*": 8}, "sunlight_absorbed_by_an_opaque_piece_percent": 43, "daylight_through_a_10_nm_film_percent": 30, "width_of_hyperbolic_range_eV": 0.0, "absorption_of_a_small_sphere_in_water_um2_per_um3": {"400 to 700 nm": 17, "700 to 1350 nm": 3.7}, "mean_interband_ε2_from_800_to_2500_nm": 39}, "structure": {"cell": {"a": 7.084, "c": 3.599}, "sites": [["Ti", "3f", 0.237, 0, 0], ["Ti", "3g", 0.6263, 0, 0.5], ["Sb", "2c", "1/3", "2/3", 0], ["P", "1b", 0, 0, 0.5]], "relaxed_in": "r²SCAN", "starting_structure": "a calculated one from the Open Quantum Materials Database"}, "ground_state": {"method": "r²SCAN", "program": "dft", "energy_above_hull_meV_per_atom": 0, "magnetic_order": "none"}, "notes_on_the_results": {"notes": ["The free electrons' plasma energy is 1.94 eV (1.8 across c and 2.3 along c). The plasmon is given for light polarised along c, where the crystal conducts best. That polarisation's ε₁ first rises through zero at 0.52 eV, but with an ε₂ of 44 that is too damped to count as a plasmon. The lowest zero that is sharp, or has little loss, is the plasmon at 18.44 eV.", "Up to 8 eV, the mean ε₂ of the transitions between bands has a local peak of 12 at 5.2 eV. For light polarised along c, the ε₂ of the transitions between bands is already over 1 at 0.3 eV, the lowest energy that is looked at, so no onset is given. A clear window, in which it stays under 1 just above the plasmon, is looked for only where the plasmon lies under 5 eV.", "At 633 nm, by axis, ε is −8.2 + 18i across c and −0.42 + 18i along c. Depending on the polarisation, it reflects 62% across c and 52% along c, a contrast of 10 points.", "Between 0.5 and 5 eV, a small sphere of it in water absorbs with its most prominent peak at 3.85 eV, where its cross-section for each volume is 62 μm² per μm³ and ε is −1.7 + 6.0i. The sphere's plasmon needs ε₁ near −3.5 and a small ε₂.", "From 5.23 eV to 5.70 eV, ε₁ is negative for one polarisation and positive for another, and that is the widest of several such stretches. But to count as hyperbolic it has to be larger in size than ε₂ in both, and no such range is 0.05 eV wide. Within that stretch it comes nearest at 5.33 eV, where ε is −0.77 + 11i across c and 0.64 + 9.6i along c."]}, "run_times": {"this_property": ["r²SCAN single point with independent-particle optics (9 atoms, 432 k-points, 77 empty bands, k·p interpolation between the k-points): 24 min on 4 vCPUs (AMD EPYC)."]}}